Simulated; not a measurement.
{"formula": "B3N3H3Br3", "space_group": "Pnma", "property": "electric field gradients and quadrupole couplings", "method": {"name": "r²SCAN+rVV10", "program": "dft", "known_error": "In our tests on 74 crystals, 83 quadrupole couplings of various elements lay typically 10% from the measured ones, and within 25% four times in five, though small ones can be far off."}, "notes": ["The gradients are for atoms at rest. Vzz is the tensor's principal value of largest size. A coupling is the size of eQVzz/h, for the isotope's tabulated quadrupole moment Q (Stone, IAEA, INDC(NDS)-0833, 2021). A site's number counts its element's sites in the structure's order.", "Our tests had no ²H, and no ¹⁴N in a molecule. Where water or a CH₃, NH₃ or NH₄ group turns, a measured coupling is an average, and can be far smaller.", "The remaining notes are on the crystal's structure and ground state.", "In a crystal of molecules, the gap in r²SCAN+rVV10 was typically 35 to 45% narrower than by G₀W₀ in our tests."], "caution": "Some of these results are doubtful; see the notes after them.", "values": {"sites": {"B1": {"Vzz_1e21_V_per_m2": -2.33, "asymmetry": 1.0, "isotope": "11B", "quadrupole_coupling_size_MHz": 2.29, "highest_NQR_line_MHz": 1.32}, "B2": {"Vzz_1e21_V_per_m2": 2.36, "asymmetry": 0.9, "isotope": "11B", "quadrupole_coupling_size_MHz": 2.31, "highest_NQR_line_MHz": 1.3}, "N1": {"Vzz_1e21_V_per_m2": 2.76, "asymmetry": 0.99, "isotope": "14N", "quadrupole_coupling_size_MHz": 1.36, "highest_NQR_line_MHz": 1.36}, "N2": {"Vzz_1e21_V_per_m2": -2.88, "asymmetry": 0.92, "isotope": "14N", "quadrupole_coupling_size_MHz": 1.42, "highest_NQR_line_MHz": 1.39}, "H1": {"Vzz_1e21_V_per_m2": 3.58, "asymmetry": 0.1, "isotope": "2H", "quadrupole_coupling_size_MHz": 0.247, "highest_NQR_line_MHz": 0.192}, "H2": {"Vzz_1e21_V_per_m2": 3.57, "asymmetry": 0.11, "isotope": "2H", "quadrupole_coupling_size_MHz": 0.247, "highest_NQR_line_MHz": 0.192}, "Br1": {"Vzz_1e21_V_per_m2": 43.7, "asymmetry": 0.32, "Vzz_axis": "towards a neighbouring B", "isotope": "79Br", "quadrupole_coupling_size_MHz": 326, "highest_NQR_line_MHz": 166}, "Br2": {"Vzz_1e21_V_per_m2": 43.7, "asymmetry": 0.17, "Vzz_axis": "towards a neighbouring B", "isotope": "79Br", "quadrupole_coupling_size_MHz": 326, "highest_NQR_line_MHz": 164}}}, "structure": {"cell": {"a": 14.022, "b": 13.737, "c": 4}, "sites": [["B", "4c", 0.0562, 0.25, 0.0559], ["B", "8d", 0.0749, 0.6599, 0.2123], ["N", "4c", 0.382, 0.25, 0.7984], ["N", "8d", 0.0124, 0.1606, 0.9674], ["H", "4c", 0.3195, 0.25, 0.9255], ["H", "8d", 0.0444, 0.0971, 0.0312], ["Br", "4c", 0.1752, 0.25, 0.3085], ["Br", "8d", 0.1363, 0.5394, 0.3443]], "relaxed_in": "r²SCAN+rVV10", "starting_structure": "a measured one from the Crystallography Open Database"}, "ground_state": {"method": "r²SCAN+rVV10", "program": "dft", "energy_above_hull_meV_per_atom": 70, "magnetic_order": "none"}, "notes_on_the_results": {"notes": ["By Löwdin's projections, Br1's p orbital along the axis of Vzz holds 1.43 electrons, and the two across it 1.90 each on average; Br2's p orbital along the axis of Vzz holds 1.42 electrons, and the two across it 1.89 each on average. These counts move charge from anions to cations, so they compare only between sites with like neighbours, and to about 0.03 electron. In our tests such counts followed large changes of a gradient, but not always those of about 10%.", "Where the asymmetry is near 1, Vzz's sign and axis say little."]}, "run_times": {"this_property": ["r²SCAN+rVV10 single point with electric field gradients (48 atoms, 48 k-points): 17 s on 16 vCPUs (AMD EPYC).", "r²SCAN+rVV10 single point (48 atoms, 48 k-points): 26 s on 16 vCPUs (AMD EPYC).", "Together these used 11 vCPU-minutes."]}}